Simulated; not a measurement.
{"formula": "C30H22Co2N4O10", "space_group": "P-1", "property": "Bader charges", "method": {"name": "r²SCAN+rVV10, with Bader's analysis of the density", "program": "our DFT code", "known_error": "In our tests on over 100 crystals, our DFT code's and VASP's mean charges of an element differed by 0.01 e in the median, and by about 0.3 e at most, in perchlorates, where our DFT code's match a calculation with all the electrons."}, "notes": ["Sites are numbered by element in the order of the structure's list, and are given only where an element's atoms differ by 0.05 e or more.", "A Bader charge is not an oxidation state: in a salt it's usually smaller, and in an alloy it also counts how the atoms share the space.", "Our own script averages the atoms' charges, and gives any maximum of the density on a bond between two like atoms of a non-metal or metalloid to those atoms.", "The remaining notes are on the crystal's structure and ground state.", "Without a U, the gap in r²SCAN+rVV10 of a compound with moments on an open d shell can be several times too narrow.", "r²SCAN+rVV10 can choose the wrong magnetic order, or give one to a crystal that really has none."], "values": {"mean_charges_e": {"N": -1.33, "H": 0.19, "Co": 1.4, "C": 0.36, "O": -1.26}, "charges_of_unlike_sites_e": {"H1": 0.11, "H2": 0.1, "H3": 0.09, "H4": 0.08, "H5": 0.66, "H6": 0.12, "H7": 0.09, "H8": 0.12, "H9": 0.61, "H10": 0.07, "H11": 0.1, "C1": -0.02, "C2": 0.53, "C3": -0.03, "C4": 1.74, "C5": -0.03, "C6": 0.52, "C7": 0.51, "C8": -0.03, "C9": 0.54, "C10": -0.03, "C11": -0.01, "C12": -0.01, "C13": -0.01, "C14": 1.72, "C15": -0.02}, "mean_basin_volumes_Å3": {"N": 12.5, "H": 5.4, "Co": 9.8, "C": 9.3, "O": 16.3}}, "structure": {"cell": {"a": 7.38, "b": 8.815, "c": 10.623, "alpha": 79.4, "beta": 74.11, "gamma": 76.17}, "sites": [["N", "2i", 0.1324, 0.4488, 0.1939], ["N", "2i", 0.2794, 0.691, 0.0766], ["H", "2i", -0.0034, 0.0983, 0.2671], ["H", "2i", 0.0124, 0.3284, 0.3705], ["H", "2i", 0.1016, 0.1108, 0.0218], ["H", "2i", 0.1663, 1.0077, 0.4938], ["H", "2i", 0.2384, 0.4217, 0.4726], ["H", "2i", 0.2458, 0.3334, 0.8912], ["H", "2i", 0.3298, 0.9027, 0.0968], ["H", "2i", 0.3626, 0.5321, 0.7969], ["H", "2i", 0.4141, 0.5131, 0.4011], ["H", "2i", 0.445, 0.9788, 0.8533], ["H", "2i", 0.4721, 0.7827, 0.7021], ["Co", "2i", 0.1661, 0.6413, 0.2723], ["C", "2i", 0.0545, 0.1975, 0.2076], ["C", "2i", 0.0633, 0.3241, 0.2648], ["C", "2i", 0.116, 0.2028, 0.0712], ["C", "2i", 0.1754, 0.2061, 0.6495], ["C", "2i", 0.194, 0.3289, -0.0026], ["C", "2i", 0.2024, 0.4496, 0.0627], ["C", "2i", 0.2825, 0.5888, 0.9956], ["C", "2i", 0.3125, 1.0059, 0.4969], ["C", "2i", 0.3384, 0.826, 0.0256], ["C", "2i", 0.3484, 0.1054, 0.5709], ["C", "2i", 0.3549, 0.6178, 0.8601], ["C", "2i", 0.4039, 0.8661, 0.8912], ["C", "2i", 0.4156, 0.7585, 0.8075], ["C", "2i", 0.4164, 0.7877, 0.3554], ["C", "2i", 0.4611, 0.9004, 0.4267], ["O", "2i", 0.0989, 0.3379, 0.5929], ["O", "2i", 0.0949, 0.1523, 0.7621], ["O", "2i", 0.2455, 0.8111, 0.3417], ["O", "2i", 0.3154, 0.467, 0.3873], ["O", "2i", 0.4511, 0.3246, 0.6828]], "relaxed_in": "r²SCAN+rVV10", "starting_structure": "a measured one from the Crystallography Open Database"}, "ground_state": {"method": "r²SCAN+rVV10", "program": "our DFT code", "energy_above_hull_meV_per_atom": 189, "magnetic_order": "antiferromagnetic"}, "run_times": {"this_property": ["Our DFT code, r²SCAN+rVV10 single point with Bader charges (68 atoms, 60 k-points, spin-polarised): 4.5 min on 16 vCPUs (AMD EPYC)."]}}